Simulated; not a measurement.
{"formula": "Co7Al12", "space_group": "P-1", "property": "electric field gradients and quadrupole couplings", "method": {"name": "r²SCAN", "program": "dft", "known_error": "In our tests on 74 crystals, none a known magnet or with a U, 83 quadrupole couplings lay typically 10% from the measured ones, but small ones can be far off, and in four salts with nearly degenerate d orbitals Fe's Mössbauer splittings were mostly 1.6 to 3 times too large."}, "notes": ["The gradients are for atoms at rest. Vzz is the tensor's principal value of largest size. A coupling is the size of eQVzz/h, for the isotope's tabulated quadrupole moment Q (Stone, IAEA, INDC(NDS)-0833, 2021). A site's number counts its element's sites in the structure's order.", "The gradients are those of the magnetic state, whose order, uneven filling of the orbitals or slight distortion can give a site a gradient or an asymmetry that the structure's symmetry forbids. Where it makes a site's atoms differ, the largest is given. An NQR line leaves out the hyperfine field of that order, which would split it.", "The remaining notes are on the crystal's structure and ground state.", "r²SCAN puts the magnetic metals Cr, Fe and Co too low in energy beside many of their compounds, so one that has been made can seem unstable, most of all where that element is among its competing phases.", "r²SCAN can give a metal moments that are too large, or that the real one lacks, and can choose the wrong order."], "caution": "Some of these results are doubtful; see the notes after them.", "structure": {"cell": {"a": 4.68, "b": 6.308, "c": 8.667, "alpha": 88.38, "beta": 73.99, "gamma": 83.53}, "sites": [["Co", "1a", 0, 0, 0], ["Co", "2i", 0.1139, 0.3584, 0.1125], ["Co", "2i", 0.2443, 0.5197, 0.5818], ["Co", "2i", 0.4346, 0.8566, 0.4038], ["Al", "2i", 0.1195, 0.1874, 0.4913], ["Al", "2i", 0.1857, 0.2932, 0.8235], ["Al", "2i", 0.256, 0.8589, 0.7015], ["Al", "2i", 0.2889, 0.5405, 0.3023], ["Al", "2i", 0.338, 0.0031, 0.1653], ["Al", "2i", 0.3397, 0.6659, 0.97]], "relaxed_in": "r²SCAN", "starting_structure": "a guess, made by putting other elements into another crystal's structure, and relaxing or resizing it with learned potentials"}, "values": {"sites": {"Co1": {"Vzz_1e21_V_per_m2": -3.48, "asymmetry": 0.68, "isotope": "59Co", "quadrupole_coupling_size_MHz": 35.3, "highest_NQR_line_MHz": 7.2}, "Co2": {"Vzz_1e21_V_per_m2": -1.39, "asymmetry": 0.74, "isotope": "59Co", "quadrupole_coupling_size_MHz": 14.1, "highest_NQR_line_MHz": 2.84}, "Co3": {"Vzz_1e21_V_per_m2": -4.35, "asymmetry": 0.83, "isotope": "59Co", "quadrupole_coupling_size_MHz": 44.1, "highest_NQR_line_MHz": 8.76}, "Co4": {"Vzz_1e21_V_per_m2": 2.59, "asymmetry": 0.98, "isotope": "59Co", "quadrupole_coupling_size_MHz": 26.3, "highest_NQR_line_MHz": 5.05}, "Al1": {"Vzz_1e21_V_per_m2": 3.87, "asymmetry": 0.41, "Vzz_axis": "at 83° to its shortest bond (to Co)", "isotope": "27Al", "quadrupole_coupling_size_MHz": 13.7, "highest_NQR_line_MHz": 3.98}, "Al2": {"Vzz_1e21_V_per_m2": 3.79, "asymmetry": 0.55, "Vzz_axis": "at 86° to its shortest bond (to Co)", "isotope": "27Al", "quadrupole_coupling_size_MHz": 13.4, "highest_NQR_line_MHz": 3.83}, "Al3": {"Vzz_1e21_V_per_m2": 4.58, "asymmetry": 0.43, "Vzz_axis": "at 79° to its shortest bond (to Co)", "isotope": "27Al", "quadrupole_coupling_size_MHz": 16.2, "highest_NQR_line_MHz": 4.7}, "Al4": {"Vzz_1e21_V_per_m2": -3.45, "asymmetry": 0.59, "Vzz_axis": "towards a neighbouring Co", "isotope": "27Al", "quadrupole_coupling_size_MHz": 12.2, "highest_NQR_line_MHz": 3.46}, "Al5": {"Vzz_1e21_V_per_m2": -4.05, "asymmetry": 0.57, "Vzz_axis": "at 17° to its shortest bond (to Co)", "isotope": "27Al", "quadrupole_coupling_size_MHz": 14.4, "highest_NQR_line_MHz": 4.08}, "Al6": {"Vzz_1e21_V_per_m2": 3.29, "asymmetry": 0.53, "Vzz_axis": "at 57° to its shortest bond (to Co)", "isotope": "27Al", "quadrupole_coupling_size_MHz": 11.7, "highest_NQR_line_MHz": 3.34}}}, "ground_state": {"method": "r²SCAN", "program": "dft", "energy_above_hull_meV_per_atom": 66, "magnetic_order": "antiferromagnetic", "kind_of_order_is_decided_in_this_method": false}, "notes_on_the_results": {"notes": ["By Löwdin's projections, Al1's p orbital along the axis of Vzz holds 0.62 electrons, and the two across it 0.83 each on average; Al3's p orbital along the axis of Vzz holds 0.57 electrons, and the two across it 0.84 each on average; Al5's p orbital along the axis of Vzz holds 0.87 electrons, and the two across it 0.67 each on average. These counts move charge from anions to cations, so they compare only between sites with like neighbours, and to about 0.03 electron. In our tests such counts followed large changes of a gradient, but not always those of about 10%.", "At Co1, Co2, Co3 and Co4, a coarser mesh of k-points may change the gradient by up to a quarter, or by 0.04 × 10²¹ V/m² where it is small.", "Where the asymmetry is near 1, Vzz's sign and axis say little.", "The remaining notes are on the crystal's structure and ground state.", "The magnetic order is undecided, since the lowest states are too close to rank with confidence."]}, "run_times": {"this_property": ["r²SCAN single point with electric field gradients, 2 runs (38 atoms, spin-polarised): 1.8 min (135 k-points) and 3.1 min (216 k-points) on 16 vCPUs (AMD EPYC).", "r²SCAN single point (38 atoms, 192 k-points, spin-polarised): 4.0 min on 16 vCPUs (AMD EPYC).", "Together these used 2.4 vCPU-hours."]}}